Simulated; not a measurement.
{"formula": "CaTe2O5", "space_group": "P2_1/c", "property": "point defect", "of": {"defect": "Ca on Te's site", "site": ["Te", "4e", 0.3492, 0.143, 0.4901]}, "method": {"name": "HSE06 supercell at one k-point, with the atoms held where r²SCAN left them after a search in PBEsol, and corrected for its size", "program": "VASP 6.6.1, with our DFT code for the band gap and the permittivities, and pydefect 0.10.1 for the correction", "known_error": "This sort of defect wasn't checked systematically, but donors' levels deeper than 0.1 eV were 0.3 eV from measured ones on average, and anion vacancies' 0.5 eV; it binds localised holes less deeply than our study in r²SCAN, by up to 2 eV in the widest gaps."}, "notes": ["VASP then ran HSE06 on four of the defect's structures and on the perfect cell, with the atoms held. Those are the states that were stable in r²SCAN or might become so, and the hybrid hasn't tested any other charge. The valence-band top is the perfect cell's highest level, moved by r²SCAN's step from its k-point to the true top, and the gap of 4.7 eV is HSE06's by our DFT code. These values leave out spin–orbit coupling, which hardly changes the ground state's gap.", "This Ca has no valence electron left to give once the defect's charge is −2, so at 0 the further holes are on the host's atoms. Only the nearest neighbours are listed, so longer bonds may be left out.", "The remaining notes are on the crystal's structure and ground state.", "The gap in r²SCAN is typically 20 to 30% too narrow, by our tests."], "caution": "Some of these results are doubtful; see the notes after them.", "values": {"host_band_gap_eV": 4.72, "stable_charges": [0, -2], "further_charges_may_be_stable": true, "transition_levels": [{"charges": "0/-2", "above_valence_band_eV": 1.99, "below_conduction_band_eV": 2.72}]}, "structure": {"cell": {"a": 9.469, "b": 5.735, "c": 11.093, "beta": 114.76}, "sites": [["Ca", "4e", 0.0221, 0.2012, 0.1396], ["Te", "4e", 0.2612, 0.6809, 0.2215], ["Te", "4e", 0.3492, 0.143, 0.4901], ["O", "4e", 0.1171, 0.6428, 0.5866], ["O", "4e", 0.1391, 0.511, 0.2855], ["O", "4e", 0.2043, 0.522, 0.8453], ["O", "4e", 0.2253, 0.0883, 0.5977], ["O", "4e", 0.4779, 0.6066, 0.0909]], "relaxed_in": "r²SCAN", "starting_structure": "a measured one from the Crystallography Open Database"}, "ground_state": {"method": "r²SCAN", "program": "our DFT code", "energy_above_hull_meV_per_atom": 0, "magnetic_order": "none"}, "notes_on_the_results": {"notes": ["Charges from 0 to −2 were calculated, in a supercell of 64 atoms whose images lie 11.1 Å apart. There, at one mean-value k-point, away from Γ, VASP relaxed ten defect structures with PBEsol, and then, with r²SCAN, the best at each charge that the defect held. A relaxation stops, often at its first step in the second functional, once it is predicted to gain under 4 meV more in the first or 8 meV in the second, and that gain is counted. One that runs out of steps may have up to 50 meV left. The size correction (after Kumagai and Oba) uses a static permittivity of 8.5 to 19.4 by axis. Of two sites it is on the one that is lowest at a charge of −2, by 1.27 eV in PBEsol. Its other charges were started only there, and on another site its levels may differ.", "As the Fermi level rises through the gap, the defect's charge goes from 0 to −2. (0/−2) lies 1.99 eV above the valence-band top and 2.72 eV below the conduction-band bottom. It takes more than one electron at once (negative U), and there the charge −1 lies 0.33 eV higher. No positive state was found to be stable in the gap.", "Counting from the valence-band top, the study from r²SCAN's energies, in the same gap, has (0/−1) unsettled at 1.80 eV; (−1/−2) at 2.04 eV. That study's energy at a charge of −1 isn't plain r²SCAN's, whose self-interaction tends to spread a carrier. The trapped hole's energy is taken from its orbital, as calculated in the same structure without that carrier.", "At a charge of −2, it has 5 O at 2.21 to 2.51 Å, where Te had 4 O at 1.87 to 2.18 Å, and lies 0.4 Å off the site. At a charge of 0, it has 4 O at 2.17 to 2.33 Å, where Te had 4 O at 1.87 to 2.18 Å (of which 1 O is now 4.07 Å away), and lies 0.8 Å off the site, and one O atom has moved 1.8 Å away from the defect's site.", "With self-interaction taken out, the study in r²SCAN traps a hole 2.04 eV from the valence-band top, at a charge of −1. Methods can differ by half an eV or more on such a carrier, even on one structure.", "No run was made at a positive charge, since the search stops where PBEsol shows no level of the defect's own for more holes, so such a state isn't ruled out.", "HSE06 often makes so wide a gap too narrow, by a few tenths of an eV or, in the widest, by over 2 eV, so levels may lie further from one edge or both than is given, and one just inside the true gap may be missed."]}, "run_times": {"this_property": ["Our DFT code, r²SCAN single point (32 atoms, 16 k-points): 23 s on 4 vCPUs (Intel Xeon 6975P-C).", "Our DFT code, HSE06 single point with band energies (32 atoms, 12 k-points, bands at 1 k-point): 3.1 min on 16 vCPUs (AMD EPYC).", "Our DFT code, r²SCAN single point with band energies (32 atoms, 45 k-points, bands at 4 k-points): 37 s on 16 vCPUs (Intel Xeon).", "Our DFT code, r²SCAN DFPT Γ-point phonons, permittivity and Born charges with their ground state (32 atoms, 16 k-points, further k-points of its own for the field's response): 2.4 min on 16 vCPUs (Intel Xeon).", "pydefect, finite-size charge corrections, 21 runs: 2 to 4 s each on 4 vCPUs, summing to 58 s.", "Its runs, timed or not, include those on the perfect crystal, and the semilocal search for the defect's structures."]}}